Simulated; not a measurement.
{"what": "The passage of one Ca atom through monolayer 1H-MoSe₂ with one Se vacancy in the upper face.", "series": ["Metals through monolayer 1H-MoSe₂ with one Se vacancy in the upper face (the metal changes)", "Ca through openings in monolayer 1H-MoSe₂ (the opening changes)", "Ca through sheets with one chalcogen vacancy in the upper face (the sheet changes)"], "method": "Plane-wave PAW DFT in our DFT code, with a smooth cutoff about 450 eV, Gaussian smearing of 0.01 eV, a dipole correction and a search for lower electronic states at each minimum and top. Structures, and every value that names no other method, are from r²SCAN+rVV10 on Γ alone, at its own lattice constant. The values of HSE06+rVV10, rev-vdW-DF2, RPBE are single points at those structures, and not their own minima or saddles. HSE06's rVV10 has our DFT code's own fitted damping. RPBE has no dispersion. Each value under energies includes the change that r²SCAN+rVV10 gave on a Γ-centred 3×3 k-mesh. The periodic cell is neutral, with one guest, and the sheet free-standing, with no substrate, metal film or field. Energies are static, with no zero-point or thermal terms, and with collinear spin and no spin–orbit coupling.", "search": "The learned potential PET-MAD-S 1.6 proposed the structures: it dropped the atom on up to ten spots of each face (or of one, where they're alike) and put it at 16 random places in the sheet, all within 2.5 Å of the defect's middle, and relaxed 14 ways through, of which 2 had their minima relaxed in DFT. The minima and tops given here were then relaxed in r²SCAN+rVV10, with every atom free and the cell fixed, the tops by a climbing elastic band. The atom was also dropped into the widest channel in r²SCAN+rVV10 itself. The path is the lowest over all those hops, which may be joined through copies by symmetry. Hops that looked far lower than the highest weren't climbed. No path was tried on which the atom stays behind in place of one of the sheet's, so a lower route may exist.", "lab_check": "The barriers are unchecked, as we found no measured one for a metal's passage through a known opening. Against related measurements, mostly on supported sheets or bulk crystals, r²SCAN+rVV10 missed two of our marks. Taking a top under the free atom's energy plus 0.3 eV as passable, it gave 4 of 5 reported outcomes (3 of them inferred with DFT's help), but not the only one that was blocked, Au at bilayer silica. For K on graphene it gave a binding 46% (0.46 eV) stronger, and a height just over 7% lower, than those on graphite, against marks of 25% and 7%. It met our marks on 6 bond lengths in graphene's holes (1.2% off on average; 4 are EXAFS fits of N-doped carbon powders) and on adatoms' sites and magnetism (5 of 6 right, but not Co's site).", "known_errors": "The search can miss a lower path or minimum. A second one, with other random starts and twice the effort, moved 5 of 58 random cases' barriers by over 0.1 eV: one down by 0.4 eV (53%), and four up by 8 to 14%. Another learned potential led DFT to a barrier over 0.1 eV lower in 2 of 27 (by 4 to 5%), and to such a deeper minimum in 1 of 28 (by 7% of its binding). Cells about twice as large moved 10 barriers by 0.05 eV on average (1.5% of their mean, but 45% of the smallest), and their binding energies by up to 7%, though the cases that depend most on the k-mesh weren't among them. In 4 cases VASP, on the same structures, differed by up to 0.02 eV in the barrier (at most 8%) and up to 0.13 eV in the binding energy (29% of that one).", "definitions": "A minimum counts if the guest has pulled none of the sheet's atoms from its place and lies within 3.3 Å of the defect's axis, or else only where no other was found. A landing is the lowest such one that an atom dropped from that side relaxed into, which can lie within the sheet, or at which the proposed paths stopped at over 2.2 Å from the middle on that side, if the way from there has the same top. A barrier is the path's top over that landing, so it leaves out the energy to get away again afterwards. The binding energy is the free atom's and the empty sheet's, less that of the deepest minimum that counts, which needn't lie on the path. A height is over the sheet's middle plane, as that lies about the atom. The solid metal is fcc Ca.", "empty_sheet": {"cell": "Mo27Se53", "unstrained_lattice_constant_A": 3.304, "faces_are_alike": false, "widest_straight_channel_radius_to_the_nuclei_A": 1.83, "cell_moment_muB": {"r²SCAN+rVV10": 0.0, "HSE06+rVV10": 0.0, "rev-vdW-DF2": 0.0, "RPBE": 0.0}, "highest_filled_and_lowest_empty_level_from_the_upper_vacuum_eV": {"r²SCAN+rVV10": [-5.6, -4.42], "HSE06+rVV10": [-5.84, -4.23]}, "about": "This is the lowest form that was found from starts near the plain cut. One whose atoms have hopped to other sites could be lower.", "largest_move_as_the_opening_relaxed_A": 0.16}, "free_atom_moment_muB": {"r²SCAN+rVV10": 0.0, "HSE06+rVV10": 0.0, "rev-vdW-DF2": 0.0, "RPBE": 0.0}, "outcome": "In r²SCAN+rVV10 the cell's moment is 2 μB at the upper landing and 0 at the top, so the barrier assumes that the spin changes freely on the way.", "energies": {"barrier_from_above_eV": {"r²SCAN+rVV10": 5.66, "HSE06+rVV10": 5.37, "rev-vdW-DF2": 5.41, "RPBE": 5.58}, "barrier_from_below_eV": {"r²SCAN+rVV10": 4.11, "HSE06+rVV10": 3.84, "rev-vdW-DF2": 3.83, "RPBE": 4.0}, "binding_energy_eV": {"r²SCAN+rVV10": 4.05, "HSE06+rVV10": 4.06, "rev-vdW-DF2": 3.36, "RPBE": 2.85}, "top_over_the_free_atom_eV": {"r²SCAN+rVV10": 1.61, "HSE06+rVV10": 1.31, "rev-vdW-DF2": 2.04, "RPBE": 2.73}, "deepest_minimum_over_the_solid_metal_eV": {"r²SCAN+rVV10": -1.82}, "top_over_the_solid_metal_eV": {"r²SCAN+rVV10": 3.84}, "deepest_minimum_over_an_adatom_on_the_perfect_sheet_eV": {"r²SCAN+rVV10": -2.63, "HSE06+rVV10": -2.84, "rev-vdW-DF2": -2.34, "RPBE": -2.41}, "top_over_an_adatom_on_the_perfect_sheet_eV": {"r²SCAN+rVV10": 3.03, "HSE06+rVV10": 2.53, "rev-vdW-DF2": 3.06, "RPBE": 3.17}}, "agreement": {"barrier_from_above": "The 4 functionals span 0.29 eV (5% of r²SCAN+rVV10's value), and agree on the sign.", "binding_energy": "The 4 functionals span 1.21 eV (30% of r²SCAN+rVV10's value), and agree on the sign.", "top_over_the_free_atom": "The 4 functionals span 1.42 eV (88% of r²SCAN+rVV10's value), and agree on the sign."}, "rates": {"about": "log₁₀ of the passages a second of an atom at the upper landing, by Arrhenius's law with an assumed, and not calculated, attempt frequency of 10¹³ per second. It leaves out getting away on the far side, and the atom's leaving by easier ways.", "at_100_C": {"r²SCAN+rVV10": -63.4, "HSE06+rVV10": -59.5, "rev-vdW-DF2": -60.1, "RPBE": -62.4, "spread_in_decades": 3.9}, "at_400_C": {"r²SCAN+rVV10": -29.4, "HSE06+rVV10": -27.2, "rev-vdW-DF2": -27.5, "RPBE": -28.8, "spread_in_decades": 2.2}}, "landing_from_above": {"height_A": 2.5, "nearest_neighbours_A": {"Mo": [3.12, 3.13, 3.13]}, "guest_hirshfeld_moment_muB": 0.16, "guest_bader_charge_e": 1.44, "largest_move_of_a_sheet_atom_A": 0.09, "cell_moment_muB": {"r²SCAN+rVV10": 2.0, "HSE06+rVV10": 2.0, "rev-vdW-DF2": 2.0, "RPBE": 2.0}, "highest_filled_and_lowest_empty_level_from_the_upper_vacuum_eV": {"r²SCAN+rVV10": [-4.69, -3.81], "HSE06+rVV10": [-5.08, -3.62]}}, "landing_from_below": {"height_A": -3.46, "nearest_neighbours_A": {"Se": [2.71, 2.73, 2.73], "Mo": [3.4]}, "guest_hirshfeld_moment_muB": 0.0, "guest_bader_charge_e": 1.48, "largest_move_of_a_sheet_atom_A": 0.13, "cell_moment_muB": {"r²SCAN+rVV10": 2.0, "HSE06+rVV10": 2.0, "rev-vdW-DF2": 2.0, "RPBE": 2.0}, "highest_filled_and_lowest_empty_level_from_the_upper_vacuum_eV": {"r²SCAN+rVV10": [-4.81, -4.05], "HSE06+rVV10": [-5.27, -4.09]}}, "top_of_the_path": {"height_A": -1.14, "nearest_neighbours_A": {"Se": [2.51, 2.78, 2.78], "Mo": [2.75, 3.02, 3.02]}, "guest_hirshfeld_moment_muB": 0.0, "guest_bader_charge_e": 1.29, "sheet_bonds_opened": ["Mo–Se from 2.49 to 5.26 Å"], "sheet_bonds_made": ["Mo–Se from 4.28 to 2.64 Å", "Mo–Se from 4.21 to 2.62 Å"], "largest_move_of_a_sheet_atom_A": 1.73, "cell_moment_muB": {"r²SCAN+rVV10": 0.0, "HSE06+rVV10": 0.0, "rev-vdW-DF2": 0.0, "RPBE": 0.0}, "highest_filled_and_lowest_empty_level_from_the_upper_vacuum_eV": {"r²SCAN+rVV10": [-5.12, -4.71], "HSE06+rVV10": [-5.42, -4.64]}, "energy_of_bending_the_sheet_alone_eV": 5.49}, "path": {"about": "From above to below, in r²SCAN+rVV10, without the finer mesh. Energies count from the landing from above, and the images' include the smearing's entropy.", "steps": [{"minimum_eV": 0.0, "height_A": 2.5, "nearest_neighbours_A": {"Mo": [3.12, 3.13, 3.13]}}, {"hop": "climbed", "top_eV": 5.63, "images_height_A": [2.5, 1.8, 1.49, 1.2, 0.19, -1.14, -2.36, -3.25, -3.46], "images_eV": [0.0, 2.01, 2.44, 3.62, 4.77, 5.63, 5.06, 3.41, 1.55], "images_cell_moment_muB": [2.0, 2.0, 2.0, 0.0, 0.0, 0.0, 0.0, 2.0, 2.0]}, {"minimum_eV": 1.55, "height_A": -3.46, "nearest_neighbours_A": {"Se": [2.71, 2.73, 2.73], "Mo": [3.4]}}], "crosses_this_far_from_the_axis_A": 1.0, "higher_paths_tops_eV": [6.21]}, "structures": {"about": "Cartesian positions in Å, from r²SCAN+rVV10, of the guest and of 24 of the sheet's atoms about its way.", "cell": [[14.866, 8.583, 0.0], [-14.866, 8.583, 0.0], [0.0, 0.0, 17.0]], "empty": ["Mo 3.26 -1.88 -0.04", "Mo 1.57 0.90 -0.10", "Se 3.19 0.00 1.62", "Se 3.29 0.02 -1.70", "Mo 4.93 0.95 0.00", "Mo -1.57 0.90 -0.10", "Se 0.00 0.00 -1.81", "Se -1.60 2.76 1.62", "Se -1.66 2.84 -1.70", "Mo 0.00 3.77 -0.04", "Se 1.60 2.76 1.62", "Se 1.66 2.84 -1.70", "Mo 3.29 3.79 0.00", "Se 4.94 2.85 1.67", "Se 4.96 2.86 -1.64", "Mo -3.26 -1.88 -0.04", "Se -1.59 -2.76 1.62", "Se -1.63 -2.86 -1.70", "Mo 1.64 -4.75 0.00", "Mo 0.00 -1.81 -0.10", "Se 1.59 -2.76 1.62", "Se 1.63 -2.86 -1.70", "Se -3.19 0.00 1.62", "Se -3.29 0.02 -1.70"], "landing_from_above": ["Ca 0.00 0.00 2.35", "Mo 3.29 -1.90 -0.04", "Mo 1.62 0.94 -0.16", "Se 3.19 -0.01 1.61", "Se 3.34 -0.01 -1.73", "Mo 4.93 0.95 0.00", "Mo -1.62 0.94 -0.16", "Se 0.00 0.00 -1.82", "Se -1.59 2.76 1.61", "Se -1.66 2.90 -1.73", "Mo 0.00 3.80 -0.04", "Se 1.59 2.76 1.61", "Se 1.66 2.90 -1.73", "Mo 3.29 3.80 0.00", "Se 4.93 2.85 1.67", "Se 4.96 2.86 -1.64", "Mo -3.29 -1.90 -0.04", "Se -1.60 -2.76 1.61", "Se -1.68 -2.89 -1.73", "Mo 1.64 -4.75 0.00", "Mo 0.00 -1.87 -0.16", "Se 1.60 -2.76 1.61", "Se 1.68 -2.89 -1.73", "Se -3.19 -0.01 1.61", "Se -3.34 -0.01 -1.73"], "landing_from_below": ["Ca 1.68 0.97 -3.60", "Mo 3.29 -1.94 -0.05", "Mo 1.63 0.94 -0.19", "Se 3.18 0.00 1.56", "Se 3.39 -0.06 -1.73", "Mo 4.95 0.96 -0.02", "Mo -1.64 0.97 -0.14", "Se -0.07 -0.04 -1.79", "Se -1.61 2.78 1.61", "Se -1.69 2.91 -1.73", "Mo -0.04 3.82 -0.05", "Se 1.58 2.75 1.56", "Se 1.65 2.97 -1.73", "Mo 3.31 3.81 -0.02", "Se 4.92 2.84 1.65", "Se 4.98 2.87 -1.66", "Mo -3.28 -1.90 -0.03", "Se -1.58 -2.76 1.61", "Se -1.67 -2.90 -1.71", "Mo 1.65 -4.76 0.00", "Mo 0.02 -1.91 -0.14", "Se 1.61 -2.78 1.61", "Se 1.67 -2.92 -1.73", "Se -3.18 0.01 1.61", "Se -3.35 0.00 -1.71"], "top_of_the_path": ["Ca 0.99 0.57 -1.33", "Mo 3.36 -1.93 -0.07", "Mo 3.06 1.77 0.03", "Se 3.43 -0.07 1.66", "Se 3.67 -0.05 -1.72", "Mo 5.33 0.71 0.08", "Mo -1.88 0.67 -0.42", "Se -0.89 -0.52 -2.58", "Se -1.52 2.50 1.41", "Se -1.61 2.81 -1.80", "Mo 0.01 3.87 -0.07", "Se 1.65 3.01 1.66", "Se 1.79 3.20 -1.73", "Mo 3.28 4.27 0.08", "Se 4.85 2.80 1.68", "Se 4.91 2.83 -1.50", "Mo -3.45 -1.99 -0.14", "Se -1.72 -2.78 1.51", "Se -1.94 -3.13 -1.87", "Mo 1.60 -4.66 -0.04", "Mo -0.36 -1.97 -0.42", "Se 1.41 -2.57 1.41", "Se 1.63 -2.80 -1.80", "Se -3.27 -0.10 1.51", "Se -3.69 -0.12 -1.87"]}, "run_times": ["relaxation with r²SCAN+rVV10 in our DFT code (3 atoms): 7 s on 8 vCPUs (AMD EPYC).", "starting structures, relaxed by the learned potential PET-MAD-S 1.6 (80 atoms): 46 s on 4 vCPUs (AMD EPYC).", "r²SCAN+rVV10 relaxations in our DFT code, with searches for lower electronic states, 20 runs (80 to 81 atoms): 147 to 812 s each on 16 vCPUs (AMD EPYC).", "a search for resting places and paths, by the learned potential PET-MAD-S 1.6 (81 atoms): 691 s on 8 vCPUs (Intel Xeon).", "r²SCAN+rVV10 climbing elastic band in our DFT code, with a search for lower electronic states at its top, 2 runs (81 atoms): 2,979 to 3,209 s each on 16 vCPUs (AMD EPYC).", "single points in our DFT code, with searches for lower electronic states, by r²SCAN+rVV10, rev-vdW-DF2, RPBE, 5 runs (1 to 81 atoms): 50 to 1,273 s each on 16 vCPUs (AMD EPYC).", "HSE06+rVV10 single point in our DFT code, started from r²SCAN+rVV10's, with searches for lower electronic states, 3 runs (81 atoms): 44 to 70 s each on one H200.", "single points in our DFT code, with searches for lower electronic states, by r²SCAN+rVV10 (80 atoms): 482 s on 16 vCPUs (AMD EPYC).", "HSE06+rVV10 single point in our DFT code, started from r²SCAN+rVV10's, with searches for lower electronic states, 2 runs (1 to 80 atoms): 21 to 50 s each on one H100.", "r²SCAN+rVV10 relaxation of the solid metal in our DFT code (1 atoms): 23 s on 8 vCPUs (AMD EPYC)."]}